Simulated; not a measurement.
{"formula": "Sc5Ga3Al", "space_group": "P6_3/mcm", "property": "Bader charges", "method": {"name": "r²SCAN, with Bader's analysis of the density", "program": "our DFT code", "known_error": "In our tests on over 100 crystals, our DFT code's and VASP's mean charges of an element differed by 0.01 e in the median, and by about 0.3 e at most, in perchlorates, where our DFT code's match a calculation with all the electrons."}, "notes": ["A Bader charge is not an oxidation state: in a salt it's usually smaller, and in an alloy it also counts how the atoms share the space.", "Our own script averages the atoms' charges, and gives any maximum of the density on a bond between two like atoms of a non-metal or metalloid to those atoms.", "Electrons between the atoms, as in an electride, count as an atom's unless the density has a maximum there."], "caution": "The crystal's structure or ground state is in some doubt; see the notes after the results.", "values": {"mean_charges_e": {"Sc": 1.35, "Ga": -1.98, "Al": -0.81}, "mean_basin_volumes_Å3": {"Sc": 12.8, "Ga": 30.1, "Al": 23.0}}, "structure": {"cell": {"a": 8.274, "c": 5.98}, "sites": [["Sc", "4d", "1/3", "2/3", 0], ["Sc", "6g", 0.2907, 0, 0.25], ["Ga", "6g", 0.6307, 0, 0.25], ["Al", "2b", 0, 0, 0]], "relaxed_in": "r²SCAN", "starting_structure": "a calculated one from the Alexandria database"}, "ground_state": {"method": "r²SCAN", "program": "our DFT code", "energy_above_hull_meV_per_atom": 57, "magnetic_order": "ferromagnetic", "kind_of_order_is_decided_in_this_method": false}, "notes_on_the_results": {"notes": ["The remaining notes are on the crystal's structure and ground state.", "The magnetic order is undecided, since the lowest states are too close to rank with confidence. DFT often gives a metal weak moments that the real one lacks, so this one's may not be real."]}, "run_times": {"this_property": ["Our DFT code, r²SCAN single point with Bader charges (18 atoms, 324 k-points, spin-polarised): 49 s on 16 vCPUs (AMD EPYC)."]}}